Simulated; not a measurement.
{"material": "amorphous Sn₀.₆Si₀.₄O₂ on GaN", "family": "amorphous insulators on GaN and silicon carbide", "design": {"channel": "GaN", "host": "Sn", "guest": "Si", "share": 0.4, "nitrogen": 0}, "what": "one periodic stack of amorphous Sn₀.₆Si₀.₄O₂ and GaN(0001), with two interfaces", "formula": "Ga120Sn24H18N120O89Si16", "method": "Quenched from the melt with the learned potential PET-MAD, and partly relaxed in r²SCAN with the channel's inner planes held. The barriers use this stack's line-up, HSE06 edges for the channel, and dielectric-dependent PBE0 edges for the vibrating glass. The channel is two mirrored halves, whose backs are capped with hydrogen and face each other across a gap.", "check_against_measurements": {"summary": "Barriers for holes were compared with 18 photoemission values from three groups, mostly of simple oxides on GaN. A change of insulator within one group's values was 0.63 eV off, against 1.03 eV for predicting no change, but among the metal oxides alone it was hardly better than predicting no change. Barriers for electrons failed the same check (1.6 eV off, no better than no change), and oxynitrides, the interface's own dipole and the other properties are unchecked.", "properties": {"barrier for holes": {"bar": "missed, with an error in a change of 0.63 eV, where 0.5 was allowed and predicting no change gives 1.03", "least_change_taken_as_resolved": "0.65 eV"}}, "failed": {"barrier for electrons": "an error in a change of 1.63 eV, against a bar of 0.50 and 1.60 for predicting no change"}}, "known_limit": "Against 12 measured cases on GaN and SiC, ten of this method's conduction edges were within about 0.8 eV, as often high as low. MgO's was about 3 eV too low, and that of an oxide of Al and Ti 1.5 eV too high. So a change in the barrier for electrons between insulators was no better than predicting none.", "caveats": ["By our own rule, a cell is partly crystallised if its cations' strongest Bragg peak is over half a perfect crystal's. Glassy ones have 0.15 to 0.4 of it, and some lie between.", "The hybrid's gaps of these glasses can miss those of real films by about 2 eV either way. Silica's is 9.9 eV against a measured 8.9 (Afanas'ev and Stesmans, 2000), and MgO's barriers on GaN are 2.3 eV for holes and 0.1 for electrons, against a measured 1.2 and 2.8 (Supardan and colleagues, 2019)."], "quench_ps": 13.8, "partly_crystallised": false, "strongest_bragg_peak_of_the_cations": 0.211, "barriers_ev": {"electrons": 0.164, "holes": 1.468}, "r2scan_gap_at_one_k_point_ev": 1.98, "largest_force_left_ev_angstrom": 0.09, "structure_from_learned_potential": {"lattice_angstrom": [[9.567, 5.524, 0.0], [-9.567, 5.524, 0.0], [0.0, 0.0, 49.029]], "sites_fractional": [["Ga", 0.0013, 0.5038, 0.5713], ["Ga", 0.1675, 0.8353, 0.5701], ["Ga", 0.0019, 0.9994, 0.5663], ["Ga", 0.1707, 0.3357, 0.5734], ["Ga", 0.3307, 0.6656, 0.5725], ["Ga", 0.3491, 0.1647, 0.5723], ["Ga", 0.5078, 0.5074, 0.571], ["Ga", 0.6604, 0.833, 0.5757], ["Ga", 0.4963, 0.0099, 0.5721], ["Ga", 0.6691, 0.3283, 0.5757], ["Ga", 0.8285, 0.6696, 0.5734], ["Ga", 0.835, 0.1665, 0.5713], ["N", 0.1669, 0.668, 0.5583], ["N", 0.3288, 0.996, 0.5563], ["N", 0.1754, 0.167, 0.5613], ["N", 0.3364, 0.5011, 0.5591], ["N", 0.4962, 0.8388, 0.5606], ["N", 0.507, 0.3374, 0.56], ["N", 0.6711, 0.6781, 0.558], ["N", 0.8332, 0.9978, 0.5598], ["N", 0.6687, 0.1679, 0.5588], ["N", 0.8302, 0.4999, 0.5608], ["N", 0.9997, 0.8326, 0.5579], ["N", 0.0025, 0.3356, 0.5592], ["Ga", 0.1673, 0.6668, 0.5189], ["Ga", 0.3331, 0.9994, 0.518], ["Ga", 0.1698, 0.1684, 0.5194], ["Ga", 0.3342, 0.5005, 0.5195], ["Ga", 0.4996, 0.8343, 0.5203], ["Ga", 0.5021, 0.3344, 0.5199], ["Ga", 0.668, 0.6692, 0.5193], ["Ga", 0.8308, 0.9986, 0.5193], ["Ga", 0.6664, 0.1674, 0.5194], ["Ga", 0.8319, 0.4995, 0.5203], ["Ga", 0.9995, 0.8315, 0.5184], ["Ga", 0.0004, 0.3338, 0.5195], ["N", 0.0, 0.5, 0.5062], ["N", 0.1667, 0.8333, 0.5062], ["N", 0.0, 0.0, 0.5062], ["N", 0.1667, 0.3333, 0.5062], ["N", 0.3333, 0.6667, 0.5062], ["N", 0.3333, 0.1667, 0.5062], ["N", 0.5, 0.5, 0.5062], ["N", 0.6667, 0.8333, 0.5062], ["N", 0.5, 0.0, 0.5062], ["N", 0.6667, 0.3333, 0.5062], ["N", 0.8333, 0.6667, 0.5062], ["N", 0.8333, 0.1667, 0.5062], ["Ga", 0.0, 0.5, 0.4663], ["Ga", 0.1667, 0.8333, 0.4663], ["Ga", 0.0, 0.0, 0.4663], ["Ga", 0.1667, 0.3333, 0.4663], ["Ga", 0.3333, 0.6667, 0.4663], ["Ga", 0.3333, 0.1667, 0.4663], ["Ga", 0.5, 0.5, 0.4663], ["Ga", 0.6667, 0.8333, 0.4663], ["Ga", 0.5, 0.0, 0.4663], ["Ga", 0.6667, 0.3333, 0.4663], ["Ga", 0.8333, 0.6667, 0.4663], ["Ga", 0.8333, 0.1667, 0.4663], ["N", 0.1667, 0.6667, 0.4533], ["N", 0.3333, 1.0, 0.4533], ["N", 0.1667, 0.1667, 0.4533], ["N", 0.3333, 0.5, 0.4533], ["N", 0.5, 0.8333, 0.4533], ["N", 0.5, 0.3333, 0.4533], ["N", 0.6667, 0.6667, 0.4533], ["N", 0.8333, 1.0, 0.4533], ["N", 0.6667, 0.1667, 0.4533], ["N", 0.8333, 0.5, 0.4533], ["N", 0.0, 0.8333, 0.4533], ["N", 1.0, 0.3333, 0.4533], ["Ga", 0.1667, 0.6667, 0.4133], ["Ga", 0.3333, 1.0, 0.4133], ["Ga", 0.1667, 0.1667, 0.4133], ["Ga", 0.3333, 0.5, 0.4133], ["Ga", 0.5, 0.8333, 0.4133], ["Ga", 0.5, 0.3333, 0.4133], ["Ga", 0.6667, 0.6667, 0.4133], ["Ga", 0.8333, 1.0, 0.4133], ["Ga", 0.6667, 0.1667, 0.4133], ["Ga", 0.8333, 0.5, 0.4133], ["Ga", 0.0, 0.8333, 0.4133], ["Ga", 1.0, 0.3333, 0.4133], ["N", 0.0, 0.5, 0.4003], ["N", 0.1667, 0.8333, 0.4003], ["N", 0.0, 0.0, 0.4003], ["N", 0.1667, 0.3333, 0.4003], ["N", 0.3333, 0.6667, 0.4003], ["N", 0.3333, 0.1667, 0.4003], ["N", 0.5, 0.5, 0.4003], ["N", 0.6667, 0.8333, 0.4003], ["N", 0.5, 0.0, 0.4003], ["N", 0.6667, 0.3333, 0.4003], ["N", 0.8333, 0.6667, 0.4003], ["N", 0.8333, 0.1667, 0.4003], ["Ga", 0.0, 0.5, 0.3604], ["Ga", 0.1667, 0.8333, 0.3604], ["Ga", 0.0, 0.0, 0.3604], ["Ga", 0.1667, 0.3333, 0.3604], ["Ga", 0.3333, 0.6667, 0.3604], ["Ga", 0.3333, 0.1667, 0.3604], ["Ga", 0.5, 0.5, 0.3604], ["Ga", 0.6667, 0.8333, 0.3604], ["Ga", 0.5, 0.0, 0.3604], ["Ga", 0.6667, 0.3333, 0.3604], ["Ga", 0.8333, 0.6667, 0.3604], ["Ga", 0.8333, 0.1667, 0.3604], ["N", 0.1667, 0.6667, 0.3473], ["N", 0.3333, 1.0, 0.3473], ["N", 0.1667, 0.1667, 0.3473], ["N", 0.3333, 0.5, 0.3473], ["N", 0.5, 0.8333, 0.3473], ["N", 0.5, 0.3333, 0.3473], ["N", 0.6667, 0.6667, 0.3473], ["N", 0.8333, 1.0, 0.3473], ["N", 0.6667, 0.1667, 0.3473], ["N", 0.8333, 0.5, 0.3473], ["N", 0.0, 0.8333, 0.3473], ["N", 1.0, 0.3333, 0.3473], ["H", 0.3333, 1.0, 0.3265], ["H", 0.1667, 0.1667, 0.3265], ["H", 0.3333, 0.5, 0.3265], ["H", 0.5, 0.8333, 0.3265], ["H", 0.6667, 0.6667, 0.3265], ["H", 0.6667, 0.1667, 0.3265], ["H", 0.8333, 0.5, 0.3265], ["H", 0.0, 0.8333, 0.3265], ["H", 1.0, 0.3333, 0.3265], ["Ga", 0.9995, 0.5026, 0.999], ["Ga", 0.1629, 0.8338, 0.0025], ["Ga", 0.0012, 0.9981, 0.0023], ["Ga", 0.1673, 0.3294, 0.0006], ["Ga", 0.3296, 0.6668, 0.0016], ["Ga", 0.3326, 0.1647, 0.9976], ["Ga", 0.5018, 0.5003, 0.0], ["Ga", 0.6676, 0.829, 0.9998], ["Ga", 0.4986, 0.9985, 0.9992], ["Ga", 0.6645, 0.3274, 0.9977], ["Ga", 0.833, 0.6656, 0.0011], ["Ga", 0.8301, 0.1629, 0.0014], ["N", 0.1645, 0.6671, 0.0142], ["N", 0.3348, 0.0013, 0.0129], ["N", 0.1696, 0.1653, 0.0137], ["N", 0.3335, 0.4999, 0.0129], ["N", 0.5002, 0.8325, 0.0122], ["N", 0.4981, 0.3312, 0.0116], ["N", 0.6653, 0.6632, 0.0139], ["N", 0.8324, 0.9972, 0.0139], ["N", 0.6634, 0.1627, 0.0135], ["N", 0.8303, 0.4954, 0.0124], ["N", 0.9962, 0.8307, 0.015], ["N", 0.0003, 0.3338, 0.0118], ["Ga", 0.1661, 0.6664, 0.0534], ["Ga", 0.3344, 0.0013, 0.0527], ["Ga", 0.168, 0.1666, 0.0531], ["Ga", 0.3339, 0.5, 0.0528], ["Ga", 0.5007, 0.834, 0.0525], ["Ga", 0.4998, 0.3327, 0.0519], ["Ga", 0.6665, 0.6663, 0.0532], ["Ga", 0.833, 0.9994, 0.0532], ["Ga", 0.6658, 0.1664, 0.0528], ["Ga", 0.8326, 0.4987, 0.0523], ["Ga", 0.9992, 0.8328, 0.0539], ["Ga", 0.0002, 0.3338, 0.0524], ["N", 0.0, 0.5, 0.066], ["N", 0.1667, 0.8333, 0.066], ["N", 0.0, 0.0, 0.066], ["N", 0.1667, 0.3333, 0.066], ["N", 0.3333, 0.6667, 0.066], ["N", 0.3333, 0.1667, 0.066], ["N", 0.5, 0.5, 0.066], ["N", 0.6667, 0.8333, 0.066], ["N", 0.5, 0.0, 0.066], ["N", 0.6667, 0.3333, 0.066], ["N", 0.8333, 0.6667, 0.066], ["N", 0.8333, 0.1667, 0.066], ["Ga", 0.0, 0.5, 0.1059], ["Ga", 0.1667, 0.8333, 0.1059], ["Ga", 0.0, 0.0, 0.1059], ["Ga", 0.1667, 0.3333, 0.1059], ["Ga", 0.3333, 0.6667, 0.1059], ["Ga", 0.3333, 0.1667, 0.1059], ["Ga", 0.5, 0.5, 0.1059], ["Ga", 0.6667, 0.8333, 0.1059], ["Ga", 0.5, 0.0, 0.1059], ["Ga", 0.6667, 0.3333, 0.1059], ["Ga", 0.8333, 0.6667, 0.1059], ["Ga", 0.8333, 0.1667, 0.1059], ["N", 0.1667, 0.6667, 0.119], ["N", 0.3333, 1.0, 0.119], ["N", 0.1667, 0.1667, 0.119], ["N", 0.3333, 0.5, 0.119], ["N", 0.5, 0.8333, 0.119], ["N", 0.5, 0.3333, 0.119], ["N", 0.6667, 0.6667, 0.119], ["N", 0.8333, 1.0, 0.119], ["N", 0.6667, 0.1667, 0.119], ["N", 0.8333, 0.5, 0.119], ["N", 0.0, 0.8333, 0.119], ["N", 1.0, 0.3333, 0.119], ["Ga", 0.1667, 0.6667, 0.1589], ["Ga", 0.3333, 1.0, 0.1589], ["Ga", 0.1667, 0.1667, 0.1589], ["Ga", 0.3333, 0.5, 0.1589], ["Ga", 0.5, 0.8333, 0.1589], ["Ga", 0.5, 0.3333, 0.1589], ["Ga", 0.6667, 0.6667, 0.1589], ["Ga", 0.8333, 1.0, 0.1589], ["Ga", 0.6667, 0.1667, 0.1589], ["Ga", 0.8333, 0.5, 0.1589], ["Ga", 0.0, 0.8333, 0.1589], ["Ga", 1.0, 0.3333, 0.1589], ["N", 0.0, 0.5, 0.172], ["N", 0.1667, 0.8333, 0.172], ["N", 0.0, 0.0, 0.172], ["N", 0.1667, 0.3333, 0.172], ["N", 0.3333, 0.6667, 0.172], ["N", 0.3333, 0.1667, 0.172], ["N", 0.5, 0.5, 0.172], ["N", 0.6667, 0.8333, 0.172], ["N", 0.5, 0.0, 0.172], ["N", 0.6667, 0.3333, 0.172], ["N", 0.8333, 0.6667, 0.172], ["N", 0.8333, 0.1667, 0.172], ["Ga", 0.0, 0.5, 0.2119], ["Ga", 0.1667, 0.8333, 0.2119], ["Ga", 0.0, 0.0, 0.2119], ["Ga", 0.1667, 0.3333, 0.2119], ["Ga", 0.3333, 0.6667, 0.2119], ["Ga", 0.3333, 0.1667, 0.2119], ["Ga", 0.5, 0.5, 0.2119], ["Ga", 0.6667, 0.8333, 0.2119], ["Ga", 0.5, 0.0, 0.2119], ["Ga", 0.6667, 0.3333, 0.2119], ["Ga", 0.8333, 0.6667, 0.2119], ["Ga", 0.8333, 0.1667, 0.2119], ["N", 0.1667, 0.6667, 0.2249], ["N", 0.3333, 1.0, 0.2249], ["N", 0.1667, 0.1667, 0.2249], ["N", 0.3333, 0.5, 0.2249], ["N", 0.5, 0.8333, 0.2249], ["N", 0.5, 0.3333, 0.2249], ["N", 0.6667, 0.6667, 0.2249], ["N", 0.8333, 1.0, 0.2249], ["N", 0.6667, 0.1667, 0.2249], ["N", 0.8333, 0.5, 0.2249], ["N", 0.0, 0.8333, 0.2249], ["N", 1.0, 0.3333, 0.2249], ["H", 0.3333, 1.0, 0.2457], ["H", 0.1667, 0.1667, 0.2457], ["H", 0.3333, 0.5, 0.2457], ["H", 0.5, 0.8333, 0.2457], ["H", 0.6667, 0.6667, 0.2457], ["H", 0.6667, 0.1667, 0.2457], ["H", 0.8333, 0.5, 0.2457], ["H", 0.0, 0.8333, 0.2457], ["H", 1.0, 0.3333, 0.2457], ["O", 0.9229, 0.5243, 0.7653], ["O", 0.8713, 0.1262, 0.7475], ["O", 0.4316, 0.6316, 0.7714], ["Sn", 0.5477, 0.6719, 0.7344], ["Sn", 0.6721, 0.1627, 0.9386], ["Si", 0.9121, 0.2042, 0.7769], ["Sn", 0.0002, 0.7821, 0.9349], ["O", 0.1538, 0.8672, 0.9664], ["O", 0.0519, 0.7055, 0.7261], ["O", 0.3329, 0.5917, 0.7227], ["Sn", 0.6019, 0.284, 0.7171], ["Si", 0.7846, 0.3902, 0.7768], ["O", 0.2508, 0.3305, 0.744], ["Si", 0.1795, 0.9583, 0.788], ["O", 0.5836, 0.5542, 0.6047], ["O", 0.8325, 0.0472, 0.6959], ["O", 0.323, 0.9675, 0.7987], ["Sn", 0.5156, 0.2008, 0.6375], ["Si", 0.7809, 0.5594, 0.677], ["O", 0.2444, 0.3068, 0.6789], ["O", 0.8567, 0.9334, 0.8567], ["O", 0.5873, 0.4955, 0.9046], ["O", 0.8873, 0.086, 0.7991], ["O", 0.2027, 0.3251, 0.9636], ["O", 0.3985, 0.2284, 0.7267], ["Sn", 0.6484, 0.0173, 0.6854], ["O", 0.8246, 0.3032, 0.9159], ["O", 0.6864, 0.8197, 0.9629], ["O", 0.5047, 0.0937, 0.9092], ["O", 0.0797, 0.8055, 0.7744], ["O", 0.4522, 0.5674, 0.6475], ["O", 0.8417, 0.603, 0.9176], ["Sn", 0.4657, 0.7566, 0.6354], ["O", 0.7139, 0.3202, 0.6153], ["Si", 0.5689, 0.1408, 0.8761], ["Si", 0.5345, 0.4919, 0.6344], ["O", 0.6506, 0.2986, 0.9615], ["O", 0.8405, 0.8301, 0.9205], ["O", 0.4402, 0.0416, 0.8559], ["O", 0.6668, 0.1463, 0.6521], ["O", 0.6982, 0.1172, 0.8677], ["O", 0.502, 0.2363, 0.6788], ["Sn", 0.8399, 0.9901, 0.9432], ["Sn", 0.335, 0.4983, 0.9417], ["O", 0.589, 0.631, 0.8116], ["Si", 0.0625, 0.6697, 0.7579], ["O", 0.2996, 0.6473, 0.9639], ["O", 0.1468, 0.7851, 0.6556], ["O", 0.1747, 0.503, 0.9236], ["Sn", 0.8182, 0.4455, 0.8943], ["Sn", 0.9831, 0.0466, 0.8276], ["Si", 0.1589, 0.6099, 0.9436], ["O", 0.1604, 0.9792, 0.9188], ["O", 0.8115, 0.1458, 0.6075], ["O", 0.315, 0.5006, 0.8132], ["O", 0.1589, 0.3259, 0.6099], ["O", 0.4868, 0.9967, 0.9602], ["O", 0.8037, 0.2591, 0.784], ["O", 0.409, 0.9055, 0.6311], ["O", 0.7451, 0.4631, 0.7035], ["Sn", 0.2996, 0.1691, 0.686], ["Sn", 0.75, 0.9834, 0.8804], ["O", 0.8024, 0.1307, 0.9645], ["O", 0.0215, 0.5463, 0.9625], ["Sn", 0.6801, 0.6445, 0.9354], ["O", 0.9408, 0.3266, 0.6467], ["O", 0.63, 0.8401, 0.6116], ["O", 0.8405, 0.6869, 0.964], ["Sn", 0.3607, 0.8836, 0.83], ["O", 0.4834, 0.6697, 0.9207], ["Si", 0.1544, 0.6187, 0.8665], ["Sn", 0.3486, 0.5106, 0.686], ["Sn", 0.1324, 0.457, 0.6318], ["Si", 0.2634, 0.9029, 0.6359], ["O", 0.3071, 0.6342, 0.6097], ["O", 0.2311, 0.5661, 0.6642], ["O", 0.1761, 0.7483, 0.9271], ["O", 0.3052, 0.7058, 0.8841], ["O", 0.6539, 0.8777, 0.7305], ["O", 0.3207, 0.3412, 0.9154], ["Sn", 0.9889, 0.6709, 0.6305], ["Sn", 0.1642, 0.1578, 0.9368], ["O", 0.4612, 0.787, 0.8175], ["O", 0.1635, 0.9885, 0.6979], ["O", 0.6053, 0.1089, 0.7144], ["O", 0.4623, 0.1275, 0.5983], ["O", 0.0096, 0.0169, 0.965], ["O", 0.6992, 0.0009, 0.9186], ["Si", 0.4415, 0.691, 0.8894], ["O", 0.8484, 0.7245, 0.6846], ["O", 0.7297, 0.444, 0.8026], ["O", 0.1818, 0.7341, 0.8429], ["O", 0.382, 0.3201, 0.8629], ["O", 0.673, 0.622, 0.7537], ["O", 0.0961, 0.2074, 0.8493], ["O", 0.573, 0.8098, 0.8742], ["O", 0.0073, 0.5809, 0.8809], ["Si", 0.437, 0.4143, 0.8899], ["O", 0.6561, 0.3409, 0.7553], ["O", 0.3096, 0.0594, 0.6476], ["O", 0.9934, 0.1255, 0.9179], ["O", 0.2179, 0.0841, 0.7659], ["O", 0.4242, 0.3303, 0.7804], ["O", 0.9171, 0.9224, 0.7332], ["O", 0.6387, 0.3118, 0.8749], ["Si", 0.4542, 0.6478, 0.8053], ["O", 0.8694, 0.7136, 0.6091], ["Sn", 0.3215, 0.9777, 0.9389], ["Sn", 0.6063, 0.5008, 0.7856], ["Si", 0.7992, 0.2426, 0.6301], ["O", 0.4021, 0.5364, 0.8767], ["O", 0.5329, 0.5606, 0.7017], ["Si", 0.8227, 0.993, 0.7275], ["O", 0.1904, 0.6441, 0.7647], ["O", 0.6556, 0.5167, 0.6553], ["O", 0.5288, 0.826, 0.6733], ["O", 0.4368, 0.3244, 0.6305], ["O", 0.8934, 0.5386, 0.6596], ["O", 0.027, 0.535, 0.609], ["O", 0.5105, 0.5235, 0.9615], ["O", 0.1692, 0.8594, 0.6074], ["Si", 0.3221, 0.2441, 0.7554], ["Sn", 0.9948, 0.8312, 0.7111], ["O", 0.0653, 0.3402, 0.7779], ["Sn", 0.2538, 0.3917, 0.847], ["Sn", 0.2268, 0.4887, 0.7581], ["O", 0.094, 0.9708, 0.8135], ["O", 0.3219, 0.1495, 0.9588], ["O", 0.1389, 0.4746, 0.8565]]}, "structure_after_r2scan": {"lattice_angstrom": [[9.567, 5.524, 0.0], [-9.567, 5.524, 0.0], [0.0, 0.0, 49.029]], "sites_fractional": [["Ga", 0.9984, 0.503, 0.5712], ["Ga", 0.1664, 0.8388, 0.5692], ["Ga", 0.001, 0.9993, 0.5667], ["Ga", 0.1671, 0.335, 0.5735], ["Ga", 0.3301, 0.6644, 0.5726], ["Ga", 0.3472, 0.1691, 0.5714], ["Ga", 0.5056, 0.5078, 0.5709], ["Ga", 0.6626, 0.8333, 0.5743], ["Ga", 0.4908, 0.0007, 0.5755], ["Ga", 0.6582, 0.3238, 0.5762], ["Ga", 0.8293, 0.667, 0.5731], ["Ga", 0.8317, 0.1676, 0.5723], ["N", 0.1665, 0.6696, 0.5588], ["N", 0.3328, 0.999, 0.5572], ["N", 0.1728, 0.1677, 0.561], ["N", 0.3332, 0.4996, 0.5592], ["N", 0.4962, 0.8346, 0.5603], ["N", 0.5052, 0.3416, 0.5586], ["N", 0.6714, 0.676, 0.5582], ["N", 0.8338, 0.001, 0.56], ["N", 0.6618, 0.1625, 0.5602], ["N", 0.827, 0.4963, 0.5607], ["N", 0.9974, 0.8324, 0.5576], ["N", 0.9997, 0.3351, 0.5594], ["Ga", 0.1673, 0.6668, 0.5191], ["Ga", 0.3347, 1.0, 0.5185], ["Ga", 0.1695, 0.1687, 0.5194], ["Ga", 0.3337, 0.5003, 0.5196], ["Ga", 0.4994, 0.8342, 0.5204], ["Ga", 0.5023, 0.3353, 0.5194], ["Ga", 0.668, 0.6687, 0.5193], ["Ga", 0.8311, 0.9995, 0.5193], ["Ga", 0.6646, 0.1662, 0.5204], ["Ga", 0.8311, 0.4987, 0.5204], ["Ga", 0.999, 0.8316, 0.5182], ["Ga", 0.9998, 0.3336, 0.5196], ["N", 0.0, 0.5, 0.5062], ["N", 0.1667, 0.8333, 0.5062], ["N", 0.0, 0.0, 0.5062], ["N", 0.1667, 0.3333, 0.5062], ["N", 0.3333, 0.6667, 0.5062], ["N", 0.3333, 0.1667, 0.5062], ["N", 0.5, 0.5, 0.5062], ["N", 0.6667, 0.8333, 0.5062], ["N", 0.5, 0.0, 0.5062], ["N", 0.6667, 0.3333, 0.5062], ["N", 0.8333, 0.6667, 0.5062], ["N", 0.8333, 0.1667, 0.5062], ["Ga", 0.0, 0.5, 0.4663], ["Ga", 0.1667, 0.8333, 0.4663], ["Ga", 0.0, 0.0, 0.4663], ["Ga", 0.1667, 0.3333, 0.4663], ["Ga", 0.3333, 0.6667, 0.4663], ["Ga", 0.3333, 0.1667, 0.4663], ["Ga", 0.5, 0.5, 0.4663], ["Ga", 0.6667, 0.8333, 0.4663], ["Ga", 0.5, 0.0, 0.4663], ["Ga", 0.6667, 0.3333, 0.4663], ["Ga", 0.8333, 0.6667, 0.4663], ["Ga", 0.8333, 0.1667, 0.4663], ["N", 0.1667, 0.6667, 0.4533], ["N", 0.3333, 1.0, 0.4533], ["N", 0.1667, 0.1667, 0.4533], ["N", 0.3333, 0.5, 0.4533], ["N", 0.5, 0.8333, 0.4533], ["N", 0.5, 0.3333, 0.4533], ["N", 0.6667, 0.6667, 0.4533], ["N", 0.8333, 1.0, 0.4533], ["N", 0.6667, 0.1667, 0.4533], ["N", 0.8333, 0.5, 0.4533], ["N", 0.0, 0.8333, 0.4533], ["N", 1.0, 0.3333, 0.4533], ["Ga", 0.1667, 0.6667, 0.4133], ["Ga", 0.3333, 1.0, 0.4133], ["Ga", 0.1667, 0.1667, 0.4133], ["Ga", 0.3333, 0.5, 0.4133], ["Ga", 0.5, 0.8333, 0.4133], ["Ga", 0.5, 0.3333, 0.4133], ["Ga", 0.6667, 0.6667, 0.4133], ["Ga", 0.8333, 1.0, 0.4133], ["Ga", 0.6667, 0.1667, 0.4133], ["Ga", 0.8333, 0.5, 0.4133], ["Ga", 0.0, 0.8333, 0.4133], ["Ga", 1.0, 0.3333, 0.4133], ["N", 0.0, 0.5, 0.4003], ["N", 0.1667, 0.8333, 0.4003], ["N", 0.0, 0.0, 0.4003], ["N", 0.1667, 0.3333, 0.4003], ["N", 0.3333, 0.6667, 0.4003], ["N", 0.3333, 0.1667, 0.4003], ["N", 0.5, 0.5, 0.4003], ["N", 0.6667, 0.8333, 0.4003], ["N", 0.5, 0.0, 0.4003], ["N", 0.6667, 0.3333, 0.4003], ["N", 0.8333, 0.6667, 0.4003], ["N", 0.8333, 0.1667, 0.4003], ["Ga", 0.0, 0.5, 0.3604], ["Ga", 0.1667, 0.8333, 0.3604], ["Ga", 0.0, 0.0, 0.3604], ["Ga", 0.1667, 0.3333, 0.3604], ["Ga", 0.3333, 0.6667, 0.3604], ["Ga", 0.3333, 0.1667, 0.3604], ["Ga", 0.5, 0.5, 0.3604], ["Ga", 0.6667, 0.8333, 0.3604], ["Ga", 0.5, 0.0, 0.3604], ["Ga", 0.6667, 0.3333, 0.3604], ["Ga", 0.8333, 0.6667, 0.3604], ["Ga", 0.8333, 0.1667, 0.3604], ["N", 0.1667, 0.6667, 0.3473], ["N", 0.3333, 1.0, 0.3473], ["N", 0.1667, 0.1667, 0.3473], ["N", 0.3333, 0.5, 0.3473], ["N", 0.5, 0.8333, 0.3473], ["N", 0.5, 0.3333, 0.3473], ["N", 0.6667, 0.6667, 0.3473], ["N", 0.8333, 1.0, 0.3473], ["N", 0.6667, 0.1667, 0.3473], ["N", 0.8333, 0.5, 0.3473], ["N", 0.0, 0.8333, 0.3473], ["N", 1.0, 0.3333, 0.3473], ["H", 0.3333, 1.0, 0.3265], ["H", 0.1667, 0.1667, 0.3265], ["H", 0.3333, 0.5, 0.3265], ["H", 0.5, 0.8333, 0.3265], ["H", 0.6667, 0.6667, 0.3265], ["H", 0.6667, 0.1667, 0.3265], ["H", 0.8333, 0.5, 0.3265], ["H", 0.0, 0.8333, 0.3265], ["H", 1.0, 0.3333, 0.3265], ["Ga", 0.9972, 0.4997, 0.0007], ["Ga", 0.1663, 0.8357, 0.0024], ["Ga", 0.0018, 0.9996, 0.0017], ["Ga", 0.1694, 0.3313, 0.0006], ["Ga", 0.3257, 0.6656, 0.001], ["Ga", 0.3343, 0.1676, 0.9988], ["Ga", 0.5021, 0.5031, 0.9994], ["Ga", 0.6689, 0.8305, 0.9983], ["Ga", 0.5008, 0.9998, 0.9995], ["Ga", 0.6658, 0.3293, 0.9978], ["Ga", 0.8358, 0.6672, 0.0017], ["Ga", 0.8318, 0.1633, 0.0006], ["N", 0.1631, 0.6675, 0.0144], ["N", 0.3373, 0.0034, 0.0131], ["N", 0.1699, 0.1663, 0.0137], ["N", 0.3348, 0.502, 0.0128], ["N", 0.4998, 0.8311, 0.0113], ["N", 0.5001, 0.3349, 0.0115], ["N", 0.6668, 0.6659, 0.0132], ["N", 0.8324, 0.9971, 0.0133], ["N", 0.666, 0.1643, 0.0132], ["N", 0.8292, 0.4961, 0.0131], ["N", 0.0002, 0.834, 0.0147], ["N", 0.0011, 0.3318, 0.0123], ["Ga", 0.1661, 0.6667, 0.0536], ["Ga", 0.3345, 0.0013, 0.0529], ["Ga", 0.1677, 0.1666, 0.0532], ["Ga", 0.334, 0.5003, 0.0528], ["Ga", 0.5007, 0.8335, 0.0522], ["Ga", 0.5003, 0.3336, 0.052], ["Ga", 0.6664, 0.6667, 0.0528], ["Ga", 0.8328, 0.9992, 0.0529], ["Ga", 0.6664, 0.1667, 0.0528], ["Ga", 0.8321, 0.4989, 0.0528], ["Ga", 0.9998, 0.8334, 0.0538], ["Ga", 0.0002, 0.333, 0.0526], ["N", 0.0, 0.5, 0.066], ["N", 0.1667, 0.8333, 0.066], ["N", 0.0, 0.0, 0.066], ["N", 0.1667, 0.3333, 0.066], ["N", 0.3333, 0.6667, 0.066], ["N", 0.3333, 0.1667, 0.066], ["N", 0.5, 0.5, 0.066], ["N", 0.6667, 0.8333, 0.066], ["N", 0.5, 0.0, 0.066], ["N", 0.6667, 0.3333, 0.066], ["N", 0.8333, 0.6667, 0.066], ["N", 0.8333, 0.1667, 0.066], ["Ga", 0.0, 0.5, 0.1059], ["Ga", 0.1667, 0.8333, 0.1059], ["Ga", 0.0, 0.0, 0.1059], ["Ga", 0.1667, 0.3333, 0.1059], ["Ga", 0.3333, 0.6667, 0.1059], ["Ga", 0.3333, 0.1667, 0.1059], ["Ga", 0.5, 0.5, 0.1059], ["Ga", 0.6667, 0.8333, 0.1059], ["Ga", 0.5, 0.0, 0.1059], ["Ga", 0.6667, 0.3333, 0.1059], ["Ga", 0.8333, 0.6667, 0.1059], ["Ga", 0.8333, 0.1667, 0.1059], ["N", 0.1667, 0.6667, 0.119], ["N", 0.3333, 1.0, 0.119], ["N", 0.1667, 0.1667, 0.119], ["N", 0.3333, 0.5, 0.119], ["N", 0.5, 0.8333, 0.119], ["N", 0.5, 0.3333, 0.119], ["N", 0.6667, 0.6667, 0.119], ["N", 0.8333, 1.0, 0.119], ["N", 0.6667, 0.1667, 0.119], ["N", 0.8333, 0.5, 0.119], ["N", 0.0, 0.8333, 0.119], ["N", 1.0, 0.3333, 0.119], ["Ga", 0.1667, 0.6667, 0.1589], ["Ga", 0.3333, 1.0, 0.1589], ["Ga", 0.1667, 0.1667, 0.1589], ["Ga", 0.3333, 0.5, 0.1589], ["Ga", 0.5, 0.8333, 0.1589], ["Ga", 0.5, 0.3333, 0.1589], ["Ga", 0.6667, 0.6667, 0.1589], ["Ga", 0.8333, 1.0, 0.1589], ["Ga", 0.6667, 0.1667, 0.1589], ["Ga", 0.8333, 0.5, 0.1589], ["Ga", 0.0, 0.8333, 0.1589], ["Ga", 1.0, 0.3333, 0.1589], ["N", 0.0, 0.5, 0.172], ["N", 0.1667, 0.8333, 0.172], ["N", 0.0, 0.0, 0.172], ["N", 0.1667, 0.3333, 0.172], ["N", 0.3333, 0.6667, 0.172], ["N", 0.3333, 0.1667, 0.172], ["N", 0.5, 0.5, 0.172], ["N", 0.6667, 0.8333, 0.172], ["N", 0.5, 0.0, 0.172], ["N", 0.6667, 0.3333, 0.172], ["N", 0.8333, 0.6667, 0.172], ["N", 0.8333, 0.1667, 0.172], ["Ga", 0.0, 0.5, 0.2119], ["Ga", 0.1667, 0.8333, 0.2119], ["Ga", 0.0, 0.0, 0.2119], ["Ga", 0.1667, 0.3333, 0.2119], ["Ga", 0.3333, 0.6667, 0.2119], ["Ga", 0.3333, 0.1667, 0.2119], ["Ga", 0.5, 0.5, 0.2119], ["Ga", 0.6667, 0.8333, 0.2119], ["Ga", 0.5, 0.0, 0.2119], ["Ga", 0.6667, 0.3333, 0.2119], ["Ga", 0.8333, 0.6667, 0.2119], ["Ga", 0.8333, 0.1667, 0.2119], ["N", 0.1667, 0.6667, 0.2249], ["N", 0.3333, 1.0, 0.2249], ["N", 0.1667, 0.1667, 0.2249], ["N", 0.3333, 0.5, 0.2249], ["N", 0.5, 0.8333, 0.2249], ["N", 0.5, 0.3333, 0.2249], ["N", 0.6667, 0.6667, 0.2249], ["N", 0.8333, 1.0, 0.2249], ["N", 0.6667, 0.1667, 0.2249], ["N", 0.8333, 0.5, 0.2249], ["N", 0.0, 0.8333, 0.2249], ["N", 1.0, 0.3333, 0.2249], ["H", 0.3333, 1.0, 0.2457], ["H", 0.1667, 0.1667, 0.2457], ["H", 0.3333, 0.5, 0.2457], ["H", 0.5, 0.8333, 0.2457], ["H", 0.6667, 0.6667, 0.2457], ["H", 0.6667, 0.1667, 0.2457], ["H", 0.8333, 0.5, 0.2457], ["H", 0.0, 0.8333, 0.2457], ["H", 1.0, 0.3333, 0.2457], ["O", 0.9142, 0.5402, 0.7667], ["O", 0.8451, 0.1312, 0.7471], ["O", 0.421, 0.6371, 0.7713], ["Sn", 0.5428, 0.6702, 0.7342], ["Sn", 0.6749, 0.166, 0.9388], ["Si", 0.8962, 0.2169, 0.7756], ["Sn", 0.0004, 0.7804, 0.9349], ["O", 0.1667, 0.8602, 0.9655], ["O", 0.0318, 0.7081, 0.7249], ["O", 0.3338, 0.5995, 0.7217], ["Sn", 0.5914, 0.295, 0.7175], ["Si", 0.7733, 0.4062, 0.777], ["O", 0.2484, 0.3427, 0.7448], ["Si", 0.1553, 0.9626, 0.7894], ["O", 0.5687, 0.5503, 0.6055], ["O", 0.8153, 0.0533, 0.6953], ["O", 0.2982, 0.9811, 0.8025], ["Sn", 0.513, 0.2236, 0.6386], ["Si", 0.7797, 0.5769, 0.6789], ["O", 0.2244, 0.2928, 0.6829], ["O", 0.8265, 0.9471, 0.8551], ["O", 0.5824, 0.5413, 0.9021], ["O", 0.8747, 0.1039, 0.7989], ["O", 0.2124, 0.3301, 0.9639], ["O", 0.3794, 0.2158, 0.7303], ["Sn", 0.6357, 0.0339, 0.6848], ["O", 0.8143, 0.3022, 0.9136], ["O", 0.6917, 0.8254, 0.9608], ["O", 0.4931, 0.0917, 0.9108], ["O", 0.0781, 0.8207, 0.7717], ["O", 0.473, 0.5949, 0.6517], ["O", 0.8243, 0.5892, 0.9199], ["Sn", 0.4789, 0.7674, 0.6323], ["O", 0.7129, 0.3366, 0.6161], ["Si", 0.5362, 0.1427, 0.8773], ["Si", 0.5358, 0.5053, 0.6365], ["O", 0.6509, 0.3012, 0.9614], ["O", 0.8517, 0.8324, 0.92], ["O", 0.4023, 0.0352, 0.8591], ["O", 0.6597, 0.1628, 0.6523], ["O", 0.6684, 0.1299, 0.8663], ["O", 0.4835, 0.2413, 0.6812], ["Sn", 0.8486, 0.9966, 0.9404], ["Sn", 0.3303, 0.5055, 0.9408], ["O", 0.5677, 0.6412, 0.8137], ["Si", 0.0524, 0.6791, 0.7565], ["O", 0.2734, 0.6321, 0.9642], ["O", 0.2006, 0.7663, 0.6456], ["O", 0.1527, 0.4796, 0.9243], ["Sn", 0.7946, 0.4418, 0.8937], ["Sn", 0.9628, 0.0516, 0.8265], ["Si", 0.1262, 0.581, 0.9438], ["O", 0.1663, 0.9809, 0.9196], ["O", 0.8119, 0.1611, 0.609], ["O", 0.2933, 0.5198, 0.8135], ["O", 0.1479, 0.3227, 0.6101], ["O", 0.4922, 0.0018, 0.9607], ["O", 0.7906, 0.2737, 0.7836], ["O", 0.4246, 0.9137, 0.6128], ["O", 0.748, 0.4511, 0.6994], ["Sn", 0.2838, 0.1605, 0.691], ["Sn", 0.7045, 0.9826, 0.8768], ["O", 0.8049, 0.1303, 0.9634], ["O", 0.9949, 0.514, 0.964], ["Sn", 0.687, 0.6518, 0.9363], ["O", 0.9325, 0.3476, 0.6483], ["O", 0.6488, 0.8434, 0.611], ["O", 0.8471, 0.6948, 0.9649], ["Sn", 0.3354, 0.884, 0.8313], ["O", 0.4443, 0.6883, 0.9204], ["Si", 0.1138, 0.6044, 0.8624], ["Sn", 0.3407, 0.4976, 0.6872], ["Sn", 0.1277, 0.4567, 0.6323], ["Si", 0.2892, 0.9092, 0.6287], ["O", 0.3142, 0.6281, 0.6103], ["O", 0.2153, 0.5398, 0.6666], ["O", 0.1257, 0.7043, 0.9257], ["O", 0.254, 0.6949, 0.8822], ["O", 0.6444, 0.8745, 0.7294], ["O", 0.3284, 0.3511, 0.9149], ["Sn", 0.008, 0.6867, 0.6298], ["Sn", 0.172, 0.1659, 0.9371], ["O", 0.447, 0.8058, 0.8153], ["O", 0.1332, 0.9714, 0.6905], ["O", 0.5927, 0.1177, 0.7151], ["O", 0.4663, 0.164, 0.5987], ["O", 0.0134, 0.0193, 0.9643], ["O", 0.7034, 0.0074, 0.9167], ["Si", 0.3963, 0.695, 0.8895], ["O", 0.7966, 0.7183, 0.6934], ["O", 0.7172, 0.4557, 0.8033], ["O", 0.1545, 0.7179, 0.8376], ["O", 0.3865, 0.3515, 0.8605], ["O", 0.6708, 0.64, 0.757], ["O", 0.115, 0.2033, 0.8445], ["O", 0.5168, 0.8231, 0.8727], ["O", 0.9618, 0.5714, 0.8735], ["Si", 0.4328, 0.4384, 0.8884], ["O", 0.6484, 0.3618, 0.7548], ["O", 0.3376, 0.0446, 0.6477], ["O", 0.0071, 0.1381, 0.9176], ["O", 0.1963, 0.099, 0.7701], ["O", 0.4152, 0.3411, 0.7824], ["O", 0.9214, 0.9519, 0.7331], ["O", 0.601, 0.3133, 0.8788], ["Si", 0.4369, 0.6615, 0.8051], ["O", 0.8698, 0.7043, 0.609], ["Sn", 0.3299, 0.9929, 0.9404], ["Sn", 0.5928, 0.5153, 0.7882], ["Si", 0.7946, 0.2582, 0.6307], ["O", 0.3719, 0.545, 0.8773], ["O", 0.5161, 0.5295, 0.7055], ["Si", 0.8087, 0.0015, 0.727], ["O", 0.182, 0.6543, 0.7614], ["O", 0.6678, 0.5235, 0.654], ["O", 0.5047, 0.8565, 0.6683], ["O", 0.4233, 0.3393, 0.6369], ["O", 0.9322, 0.6263, 0.6658], ["O", 0.0274, 0.5376, 0.6089], ["O", 0.5106, 0.5354, 0.9606], ["O", 0.1677, 0.8855, 0.606], ["Si", 0.3102, 0.2516, 0.7581], ["Sn", 0.9741, 0.8365, 0.712], ["O", 0.0503, 0.3515, 0.7746], ["Sn", 0.2393, 0.4005, 0.846], ["Sn", 0.2197, 0.5001, 0.7569], ["O", 0.0411, 0.9435, 0.8123], ["O", 0.326, 0.1557, 0.9599], ["O", 0.1006, 0.4561, 0.8555]]}, "definitions": "The barrier for holes is the channel's valence edge less the insulator's, and that for electrons is the insulator's conduction edge less the channel's. By our own rule, the glass's valence edge passes over one filled level for every 20 anions, which in oxides usually puts it 0.2 to 0.7 eV under the highest, and with nitrogen can put it further. Its conduction edge passes over up to as many empty levels that are spread over fewer than ten atoms.", "run_times": ["r²SCAN and HSE06 on the channel's crystal (4 atoms): 11 s on 16 vCPUs (Intel Xeon).", "melt, quench and vibrations of the glass with PET-MAD, 6 runs (111 atoms): 2,092 to 2,720 s each on 4 vCPUs (AMD EPYC).", "r²SCAN relaxation of the glass in the DFT code, 6 runs (111 atoms): 182 to 500 s each on 16 vCPUs (AMD EPYC, Intel Xeon).", "levels of the glass in the DFT code, once with HSE06 and twice with dielectric-dependent PBE0, 6 runs (111 atoms): 338 to 710 s each on 16 vCPUs (AMD EPYC, Intel Xeon).", "melt and quench of the insulator on the channel with PET-MAD, 10 runs (297 atoms): 666 to 2,923 s each on 16 vCPUs (AMD EPYC, Intel Xeon).", "r²SCAN relaxation of the stack in the DFT code, 10 runs (387 atoms): 395 to 970 s each on 16 vCPUs (AMD EPYC, Intel Xeon)."]}